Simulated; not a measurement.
{"formula": "AgZn2InTe4", "space_group": "I-42m", "property": "second-order optical susceptibility", "method": {"name": "r²SCAN perturbation theory to third order, for the electrons at low frequency with the ions held, on the structure from r²SCAN+rVV10", "program": "The DFT code, with our own scripts for the figures over directions", "known_error": "In our tests on CdTe, ZnGeP₂, GaAs and ZnO, whose gaps in r²SCAN are under 1.5 eV, the largest entries were 1.2, 1.2, 1.35 and 3.2 times those measured with infrared light (ZnO's by Zu et al., arXiv:2304.14532), and a smaller entry was far rougher."}, "notes": ["The response has local fields but no excitons, and keeps r²SCAN's own gap, which is about 1.1 eV on its k-mesh, though a mesh can miss the band edges.", "d is half of χ⁽²⁾, in Voigt's notation with x, y and z along a, b and c. Symmetry, and Kleinman's at low frequency, gives the entries that aren't listed, and all change sign in the inverted crystal.", "A powder's d is Kurtz and Perry's root mean square over orientations, which ignores phase matching. The largest d is a size, without its sign.", "A direction in square brackets is a lattice vector's.", "The values leave out spin–orbit coupling.", "The remaining notes are on the crystal's structure and ground state.", "r²SCAN+rVV10 puts Cu's and Ag's filled d levels too high, so such a compound's gap is typically 0.6 to 1.1 eV too narrow, and can close.", "With spin–orbit coupling a gap in r²SCAN+rVV10 is usually too narrow, so it needn't be nearer the real one than the gap without."], "structure": {"cell": {"a": 6.259, "c": 12.526}, "sites": [["Ag", "2a", 0, 0, 0], ["Zn", "4d", 0, 0.5, 0.25], ["In", "2b", 0, 0, 0.5], ["Te", "8i", 0.2472, 0.2472, 0.1335]], "relaxed_in": "r²SCAN+rVV10", "starting_structure": "a calculated one from the Materials Project"}, "values": {"powder_d_pm_per_V": 78.7, "largest_d_with_pump_and_harmonic_polarised_alike_pm_per_V": 108, "light_polarised_for_that_d": "along [221]", "d_pm_per_V": {"d14": 93.2}, "refractive_indices_for_light_polarised": {"across c": 2.944, "along c": 2.958}, "miller_ratio_pm_per_V": 0.173}, "ground_state": {"method": "r²SCAN+rVV10", "program": "dft", "energy_above_hull_meV_per_atom": 10, "magnetic_order": "none"}, "notes_on_the_results": {"notes": ["Miller's ratio is the powder's d over the cube of the mean linear susceptibility. The run bounds its own numerical error at 0.09 pm/V in an entry of d."]}, "run_times": {"this_property": ["r²SCAN DFPT Raman tensors and χ⁽²⁾ with their ground state (8 atoms, 4×4×4 k-mesh, 9×9×9 k-mesh for the density and further k-points of its own for the field's response): 10 min on 16 vCPUs (AMD EPYC)."]}}